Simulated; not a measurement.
{"formula": "Ca2Ir2Sn", "space_group": "C2/c", "property": "plasma frequency and Fermi velocity", "method": {"name": "r²SCAN", "program": "The DFT code and BoltzTraP2 26.3.1", "known_error": "In our tests on 28 metals, its plasma frequencies missed the measured ones by 13% in the median and were mostly too high, most of all in the magnets Fe and FeSn, at 1.7 and 2.6 times the measured."}, "notes": ["BoltzTraP2 interpolated the bands from 690 irreducible k-points. The sums over the Fermi surface are at 300 K, without spin–orbit coupling. The plasma frequency is Drude's, unscreened. All electrons are taken to have one mean free path λ, which isn't calculated. Correlations that make electrons heavier are left out."], "structure": {"cell": {"a": 10.092, "b": 5.762, "c": 7.932, "beta": 103.63}, "sites": [["Ca", "8f", 0.1461, 0.1428, 0.1446], ["Ir", "8f", 0.1429, 0.3445, 0.5101], ["Sn", "4e", 0, 0.6087, 0.25]], "relaxed_in": "r²SCAN", "starting_structure": "a calculated one from the Open Quantum Materials Database"}, "values": {"plasma_frequency_eV": 1.92, "rms_fermi_velocity_1e5_m_per_s": 4.16, "resistivity_times_mean_free_path_1e-16_ohm_m2": 62.0, "lowest_plasma_frequency_eV": 1.23, "highest_plasma_frequency_eV": 2.61, "resistivity_times_mean_free_path_along_best_axis_1e-16_ohm_m2": 35.5, "resistivity_times_mean_free_path_along_worst_axis_1e-16_ohm_m2": 130}, "ground_state": {"method": "r²SCAN", "program": "dft", "energy_above_hull_meV_per_atom": 0, "magnetic_order": "none"}, "notes_on_the_results": {"notes": ["The plasma frequency is 2.61 eV at 9° from c, 1.64 along b and 1.23 at 9° from the normal to the bc plane, with a root mean square of 1.92. On their own k-mesh, these sums have 0.18 states per eV and atom at the Fermi level.", "The resistivity times λ is 35.5 × 10⁻¹⁶ Ω m² at 16° from c, 80.1 along b and 130 at 16° from the normal to the bc plane, with a harmonic mean of 62.0."]}, "run_times": {"this_property": ["r²SCAN single point with band energies, 5 runs (10 atoms, 200 k-points): from 12 s (bands at 93 k-points) to 23 s (bands at 277 k-points) on 16 vCPUs (AMD EPYC), summing to 95 s.", "BoltzTraP2, band interpolation and Boltzmann transport, 3 runs (10 atoms, 6 bands): from 4 s (93 irreducible k-points) to 6 s (690 irreducible k-points) on 4 vCPUs (AMD EPYC), summing to 15 s.", "Together these used 26 vCPU-minutes."]}}